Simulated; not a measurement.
{"material": "Ni(001) on PbWO₄(001) (scheelite structure)", "family": "metal films on oxides and halides", "design": {"metal": "Ni(001)", "substrate": "PbWO4(001)"}, "interface": "Ni(001) on PbWO₄(001) (scheelite structure)", "metal_structure": "fcc", "model": "A clean film on a clean face, at 0 K. It is strained to a common cell with at least six of its atoms to a layer, and never to a smaller one or a multiple of that, even where the two lattices match, so it usually meets the face at many different sites. The work of adhesion is the work to part them, or twice the metal's surface energy if that is less. The contact angle follows from it by the Young–Dupré equation.", "method": "r²SCAN+rVV10 with PAW at 450 eV, in the DFT code. The learned potential PET-MAD searched for the face's reconstruction and the film's placing, and DFT relaxed the lowest that it found, with the ceramic's lower half held and the film's outer layers rigid. There is no dipole correction. Each material's crystal and surface energy, and an insulator's band edges, were calculated once beforehand, and aren't among this design's timed runs.", "check_against_measurements": {"summary": "The work of adhesion was compared with published wetting, mostly read at second hand (Harding 1970, Ogino 1973, Li 1992, Gladkikh 2015, and others). Nearly all is of liquid drops, whose works were divided by 0.78, the median ratio of the liquids' measured tensions to the calculated surface energies. On 46 pairs, changes were 0.73 J/m² off, against 0.84 for predicting none, but changes of substrate alone were no better than predicting none, and Fe, Co and Ni on silica came out about 1 J/m² too low. So the least change is supported only for a change of metal. A single contact angle, fitted to all pairs, does better, at 0.60. Pairs that reacted in the laboratory were left out, though some are allowed here, such as Ti on MgO. The angle was not scored, and the height and the barrier are unchecked. Three pairs that were found later, on Y₂O₃ and BaTiO₃, were missed by 0.4 to 0.6 J/m², and leave those figures nearly as they are. Only 16 of the listed crystals were compared, so the rest are unchecked, as are films of Sb, Bi and compounds.", "properties": {"work of adhesion": {"bar": "missed, with an error in a change of 0.73 J/m² where at most 0.45 was allowed, and 73% of signs right where 80% were needed", "least_change_taken_as_resolved": "0.8 J/m²"}}, "failed": {"a work of adhesion's change between two substrates": "an error in a change of 0.68 J/m², against a bar of 0.45 and 0.60 for predicting no change"}}, "known_limit": "The work to part is the strained film's, while the metal's surface energy is the unstrained one. The contact angle, the cap on the work of adhesion and any interface energy therefore mix the two, and may be biased where the strain changes the film's area by over 5%, as it does in this cell. The size of that bias wasn't calculated.", "warnings": ["The pair was screened for reactions by a potential with no spin, which can miss this metal's.", "There is no Hubbard U, and no spin unless the metal is a magnet, so electrons that pass to the oxide's cations are poorly described.", "There is no spin–orbit coupling, which weakens the bonds of metallic bismuth, and lowers the conduction edge of a compound of lead or bismuth."], "work_of_adhesion_J_per_m2": 1.36, "work_to_part_J_per_m2": 1.36, "work_to_part_before_sides_relax_J_per_m2": 1.92, "work_to_part_by_PET_MAD_J_per_m2": 1.0, "given_back_as_sides_relax_J_per_m2": {"film": 0.08, "ceramic": 0.47}, "contact_angle_degrees": 122, "metal_surface_energy_J_per_m2": 2.91, "ceramic_surface_energy_mean_of_both_faces_J_per_m2": 0.52, "first_layer_above_highest_ceramic_atom_angstrom": 1.55, "first_layer_to_nearest_ceramic_atom": {"Ni–O": {"least_angstrom": 1.95, "mean_angstrom": 2.38, "film_atoms": 9, "film_atoms_near_the_least": 6, "near_means_within_angstrom": 0.35}, "Ni–Pb": {"least_angstrom": 2.61, "mean_angstrom": 3.26, "film_atoms": 9, "film_atoms_near_the_least": 2, "near_means_within_angstrom": 0.35}, "Ni–W": {"least_angstrom": 3.18, "mean_angstrom": 3.68, "film_atoms": 9, "film_atoms_near_the_least": 4, "near_means_within_angstrom": 0.35}}, "in_the_top_angstrom_of_a_cell_of_the_bare_face": "2 O and 1 Pb", "area_angstrom2": 59.5, "film_principal_strains": [0.0486, 0.0486], "angle_as_laid_between_film_shortest_in_plane_bond_and_face_shortest_repeat_degrees": 45.0, "k_mesh": [3, 3, 1], "electron_barrier_with_HSE06_edges_eV": 1.52, "ceramic_HSE06_gap_on_its_mesh_eV": 4.36, "barrier_range_over_the_middle_atoms_eV": 0.47, "barrier_definition": "The bulk's HSE06 conduction edge, lined up on the electrostatic potential at the slab's middle atoms, less the slab's r²SCAN+rVV10 Fermi level. The range is the span of those atoms' line-ups. That span is between single sites of a thin, relaxed slab, and isn't the mean's error. In 173 test designs the innermost atoms alone moved the mean by at most about 0.25 eV.", "bulk_HSE06_and_r2SCAN_edges_seconds_on_16_CPUs": 376, "crystals": ["PbWO₄ is indexed in I41/a, with a = 5.452 Å, c = 11.933 Å, as DFT relaxed it. It started from the Crystallography Open Database's entry 9009813, which PET-MAD relaxed first."], "structure_relaxed_by_PET_MAD": {"cell_angstrom": [[5.452, 5.452, 0.0], [-5.452, 5.452, 0.0], [0.0, 0.0, 28.523]], "elements": ["O", "O", "O", "O", "Pb", "Pb", "W", "W", "O", "O", "O", "O", "O", "O", "O", "O", "Pb", "Pb", "W", "W", "O", "O", "O", "O", "O", "O", "O", "O", "Pb", "Pb", "W", "W", "O", "O", "O", "O", "O", "O", "O", "O", "Pb", "Pb", "W", "W", "O", "O", "O", "O", "Ni", "Ni", "Ni", "Ni", "Ni", "Ni", "Ni", "Ni", "Ni", "Ni", "Ni", "Ni", "Ni", "Ni", "Ni", "Ni", "Ni", "Ni", "Ni", "Ni", "Ni", "Ni", "Ni", "Ni", "Ni", "Ni", "Ni", "Ni", "Ni", "Ni", "Ni", "Ni", "Ni", "Ni", "Ni", "Ni"], "positions_angstrom": [[0.745, 4.11, 5.5], [0.745, 9.562, 5.5], [-0.926, 7.258, 5.535], [-0.926, 1.806, 5.535], [-2.641, 5.586, 6.462], [2.811, 5.586, 6.462], [0.048, 2.879, 6.525], [0.048, 8.331, 6.525], [1.441, 1.945, 7.264], [1.441, 7.398, 7.264], [-1.116, 9.194, 7.633], [-1.116, 3.741, 7.633], [-1.188, 6.348, 8.341], [4.264, 6.348, 8.341], [1.381, 4.74, 8.387], [-4.071, 4.74, 8.387], [-2.675, 8.217, 9.351], [-2.675, 2.765, 9.351], [-5.432, 5.448, 9.331], [0.021, 5.448, 9.331], [0.785, 1.264, 10.332], [0.785, 6.716, 10.332], [-0.785, 9.641, 10.332], [-0.785, 4.189, 10.332], [-1.917, 6.718, 11.36], [3.597, 6.63, 11.55], [1.863, 4.292, 11.544], [-3.523, 4.207, 11.366], [0.017, 2.731, 12.387], [0.017, 8.185, 12.26], [-2.71, 5.46, 12.35], [2.735, 5.456, 12.553], [-3.936, 6.283, 13.353], [1.606, 6.412, 13.586], [3.873, 4.498, 13.572], [-1.468, 4.639, 13.338], [-1.309, 7.392, 14.326], [-1.472, 1.956, 14.554], [1.494, 3.511, 14.536], [1.351, 8.983, 14.312], [0.336, 0.304, 15.689], [-0.321, 5.152, 15.676], [3.081, 3.045, 15.227], [-3.064, 2.416, 15.231], [-2.8, 7.346, 16.599], [1.568, 6.569, 16.216], [3.882, 4.349, 16.213], [-2.645, 3.57, 16.603], [1.792, 9.981, 18.012], [3.754, 8.184, 18.067], [0.006, 11.82, 18.206], [0.004, 8.185, 18.194], [1.776, 6.329, 18.081], [-1.767, 10.045, 18.081], [3.668, 11.844, 18.011], [5.454, 10.003, 18.203], [1.707, 13.639, 18.069], [1.845, 11.792, 19.683], [3.614, 10.03, 19.682], [5.455, 8.186, 19.72], [0.031, 9.996, 19.702], [1.849, 8.178, 19.69], [3.608, 6.372, 19.691], [-1.842, 8.192, 19.69], [-0.026, 6.374, 19.702], [1.849, 4.546, 19.69], [1.821, 10.002, 21.289], [3.638, 8.185, 21.289], [0.004, 11.82, 21.289], [0.004, 8.185, 21.289], [1.821, 6.367, 21.289], [-1.814, 10.002, 21.289], [3.638, 11.82, 21.289], [5.456, 10.002, 21.289], [1.821, 13.637, 21.289], [1.821, 11.82, 23.022], [3.638, 10.002, 23.022], [5.456, 8.185, 23.022], [0.004, 10.002, 23.022], [1.821, 8.185, 23.022], [3.638, 6.368, 23.022], [-1.814, 8.185, 23.022], [0.004, 6.368, 23.022], [1.821, 4.55, 23.022]]}, "structure_relaxed_by_DFT": {"cell_angstrom": [[5.452, 5.452, 0.0], [-5.452, 5.452, 0.0], [0.0, 0.0, 28.523]], "elements": ["O", "O", "O", "O", "Pb", "Pb", "W", "W", "O", "O", "O", "O", "O", "O", "O", "O", "Pb", "Pb", "W", "W", "O", "O", "O", "O", "O", "O", "O", "O", "Pb", "Pb", "W", "W", "O", "O", "O", "O", "O", "O", "O", "O", "Pb", "Pb", "W", "W", "O", "O", "O", "O", "Ni", "Ni", "Ni", "Ni", "Ni", "Ni", "Ni", "Ni", "Ni", "Ni", "Ni", "Ni", "Ni", "Ni", "Ni", "Ni", "Ni", "Ni", "Ni", "Ni", "Ni", "Ni", "Ni", "Ni", "Ni", "Ni", "Ni", "Ni", "Ni", "Ni", "Ni", "Ni", "Ni", "Ni", "Ni", "Ni"], "positions_angstrom": [[0.745, 4.11, 5.5], [0.745, 9.562, 5.5], [-0.926, 7.258, 5.535], [-0.926, 1.806, 5.535], [-2.641, 5.586, 6.462], [2.811, 5.586, 6.462], [0.048, 2.879, 6.525], [0.048, 8.331, 6.525], [1.441, 1.945, 7.264], [1.441, 7.398, 7.264], [-1.116, 9.194, 7.633], [-1.116, 3.741, 7.633], [-1.188, 6.348, 8.341], [4.264, 6.348, 8.341], [1.381, 4.74, 8.387], [-4.071, 4.74, 8.387], [-2.675, 8.217, 9.351], [-2.675, 2.765, 9.351], [-5.432, 5.448, 9.331], [0.021, 5.448, 9.331], [0.785, 1.264, 10.332], [0.785, 6.716, 10.332], [-0.785, 9.641, 10.332], [-0.785, 4.189, 10.332], [-1.901, 6.704, 11.269], [3.602, 6.634, 11.473], [1.864, 4.287, 11.475], [-3.542, 4.212, 11.278], [0.014, 2.735, 12.425], [0.014, 8.185, 12.281], [-2.716, 5.46, 12.268], [2.737, 5.46, 12.483], [-3.931, 6.295, 13.266], [1.598, 6.413, 13.5], [3.884, 4.507, 13.493], [-1.492, 4.63, 13.259], [-1.327, 7.371, 14.241], [-1.476, 1.933, 14.5], [1.502, 3.536, 14.489], [1.359, 9.004, 14.233], [0.322, 0.366, 15.656], [-0.302, 5.107, 15.657], [3.096, 3.035, 15.164], [-3.072, 2.436, 15.166], [-2.795, 7.332, 16.513], [1.477, 6.65, 16.144], [3.986, 4.284, 16.139], [-2.636, 3.594, 16.513], [1.78, 10.0, 17.978], [3.765, 8.155, 18.011], [0.017, 11.818, 18.192], [0.01, 8.19, 18.15], [1.799, 6.308, 18.037], [-1.782, 10.071, 18.035], [3.694, 11.832, 17.978], [5.455, 10.014, 18.192], [1.708, 13.678, 18.01], [1.86, 11.801, 19.668], [3.614, 10.031, 19.67], [5.461, 8.19, 19.706], [0.041, 9.985, 19.675], [1.853, 8.178, 19.65], [3.613, 6.382, 19.677], [-1.834, 8.202, 19.652], [-0.022, 6.393, 19.68], [1.861, 4.545, 19.681], [1.827, 10.007, 21.328], [3.645, 8.19, 21.328], [0.01, 11.825, 21.328], [0.01, 8.19, 21.328], [1.827, 6.372, 21.328], [-1.808, 10.007, 21.328], [3.645, 11.825, 21.328], [5.462, 10.007, 21.328], [1.827, 13.642, 21.328], [1.827, 11.825, 23.061], [3.645, 10.007, 23.061], [5.462, 8.19, 23.061], [0.01, 10.007, 23.061], [1.827, 8.19, 23.061], [3.645, 6.372, 23.061], [-1.808, 8.19, 23.061], [0.01, 6.372, 23.061], [1.827, 4.555, 23.061]]}, "notes_on_the_results": {"warnings": ["The ceramic's top, from which the height is taken, is at its highest O, and 0.31 Å above the bare face's. Of the atoms in its outer 1 Å, 2 of 4 O have risen by 0.31 to 0.34 Å and 2 of 2 Pb have risen by 0.40 Å. The rest have kept their heights within 0.1 Å.", "The ceramic itself would cleave for less than the work of adhesion, at 1.04 J/m²."]}, "run_times": ["search of a film's placings with PET-MAD (84 atoms): 103 s on 16 vCPUs (AMD EPYC).", "r²SCAN+rVV10 relaxation of a slab, 5 runs (36 to 84 atoms): 54 to 2,994 s each on 16 vCPUs (AMD EPYC, Intel Xeon).", "r²SCAN+rVV10 levels of a slab (84 atoms): 702 s on 16 vCPUs (Intel Xeon)."]}